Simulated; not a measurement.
{"formula": "TaNiPtCu", "space_group": "I-4m2", "property": "optical response and colour of a metal", "method": {"name": "r²SCAN", "program": "dft", "known_error": "In our tests on 21 metals, its reflectance near 633 nm missed the measured one by 4 percentage points in the median, but by 19 to 28 in copper, TiN and AuAl₂, and in an earlier test by 38 in VN."}, "notes": ["The spectrum is that of independent particles, without local fields or spin–orbit coupling. The free electrons' damping isn't calculated, but taken as 0.1 eV. The transitions between bands are smeared by 0.1 eV, and their lifetimes, which would smooth peaks and dips, are left out.", "A reflectance is a flat surface's at normal incidence, and the colour is that of its mirror reflection in daylight. They and ε are means over polarisations. The film is free-standing and has that mean ε, and the sunlight is AM1.5G. The sphere is far smaller than the wavelength, and a value for a range is a mean over photon energy. The dip is the lowest clear local minimum from 390 to 750 nm, and its place is only rough.", "r²SCAN puts the filled d bands of Cu too high, so any transitions from them begin too low, in a true metal by some tenths of an eV.", "The lowest plasmon is taken as the first energy at which ε₁ rises through zero with an ε₂ under 2, or under 5 if that zero is sharp. The strongest peak of energy loss can lie far higher. Over 8 eV ε₁ often grazes zero, so the plasmon can be many eV wide, and another zero could have counted. Its energy hasn't been tested against measurement."], "values": {"unscreened_plasma_energy_of_free_electrons_eV": 2.37, "least_unscreened_plasma_energy_over_polarisations_eV": 1.55, "polarisation_of_plasmon_and_onset": "across c", "lowest_plasmon_eV": 14.94, "interband_onset_eV": null, "reflectance_percent": {"450 nm": 50, "550 nm": 54, "633 nm": 53, "650 nm": 52}, "permittivity_at_633_nm": {"ε1": 17, "ε2": 25}, "dip_in_reflectance": {"wavelength_nm": 440, "reflectance_percent": 50}, "interband_ε2": {"0.5 eV": 52, "0.75 eV": 37, "1 eV": 35, "1.25 eV": 29, "1.5 eV": 24, "2 eV": 27, "3 eV": 21, "5 eV": 9.2}, "colour_CIELAB": {"L*": 79, "a*": -1, "b*": 3, "C*": 4}, "sunlight_absorbed_by_an_opaque_piece_percent": 46, "daylight_through_a_10_nm_film_percent": 16, "width_of_hyperbolic_range_eV": 0.0, "absorption_of_a_small_sphere_in_water_um2_per_um3": {"400 to 700 nm": 9.2, "700 to 1350 nm": 4.0}, "mean_interband_ε2_from_800_to_2500_nm": 34}, "structure": {"cell": {"a": 3.791, "c": 7.579}, "sites": [["Ta", "2a", 0, 0, 0], ["Ni", "2c", 0, 0.5, 0.25], ["Pt", "2d", 0, 0.5, 0.75], ["Cu", "2b", 0, 0, 0.5]], "relaxed_in": "r²SCAN", "starting_structure": "a calculated one from the Alexandria database"}, "ground_state": {"method": "r²SCAN", "program": "dft", "energy_above_hull_meV_per_atom": 22, "magnetic_order": "none"}, "notes_on_the_results": {"notes": ["The free electrons' plasma energy is 2.37 eV (2.7 across c and 1.5 along c). The plasmon is given for light polarised across c, where the crystal conducts best. That polarisation's ε₁ first rises through zero at 0.33 eV, but with an ε₂ of 71 that is too damped to count as a plasmon. The lowest zero that is sharp, or has little loss, is the plasmon at 14.94 eV.", "Up to 8 eV, the mean ε₂ of the transitions between bands has a local peak of 29 at 2.1 eV. For light polarised across c, the ε₂ of the transitions between bands is already over 1 at 0.3 eV, the lowest energy that is looked at, so no onset is given. A clear window, in which it stays under 1 just above the plasmon, is looked for only where the plasmon lies under 5 eV.", "The absorption of a small sphere of it in water has no strong, clear peak between 0.5 and 5 eV, but rises to 57 μm² per μm³ by 5 eV. The sphere's plasmon needs ε₁ near −3.5 and a small ε₂.", "From 3.50 eV to 4.25 eV, ε₁ is negative for one polarisation and positive for another. But to count as hyperbolic it has to be larger in size than ε₂ in both, and no such range is 0.05 eV wide. Within that stretch it comes nearest at 4.00 eV, where ε is −3.7 + 16i across c and 4.3 + 18i along c."]}, "run_times": {"this_property": ["r²SCAN single point with independent-particle optics (4 atoms, 1,024 k-points, 68 bands, k·p interpolation between the k-points): 59 s on 4 vCPUs (AMD EPYC)."]}}